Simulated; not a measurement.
{"formula": "CaSnO3", "space_group": "R-3", "property": "refractive index and optical absorption", "method": {"name": "r²SCAN by independent particles, moved to HSE06's gap, without excitons, local fields, phonons or spin–orbit coupling", "program": "dft", "known_error": "In our tests on 54 crystals with direct gaps over 1.2 eV, it missed the refractive index measured below the gap by 3% on average, while Abbe numbers were about a quarter too high, and absorption near the edge was often only half the measured."}, "notes": ["Coordinates of k are in the reciprocal axes of the conventional cell.", "The remaining notes are on the crystal's structure and ground state.", "A real form can lie above another if it is made at high pressure or temperature. DFT can also misrank two forms, as r²SCAN puts rutile above anatase, and hcp Co above bcc.", "The gap in r²SCAN is typically 20 to 30% too narrow, by our tests."], "structure": {"cell": {"a": 5.502, "c": 15.302}, "sites": [["Ca", "6c", 0, 0, 0.1376], ["Sn", "6c", 0, 0, 0.3456], ["O", "18f", 0.0196, 0.3885, 0.924]], "relaxed_in": "r²SCAN", "starting_structure": "a measured one from the Crystallography Open Database"}, "values": {"refractive_index_at_long_wavelengths": 1.85, "electronic_permittivity": 3.42, "refractive_index_at_589_nm": 1.88, "refractive_index_at_589_nm_by_polarisation": {"across c": 1.89, "along c": 1.85}, "birefringence_at_long_wavelengths": 0.038, "birefringence_at_589_nm": 0.041, "abbe_number": 42, "onset_of_direct_absorption_at_1_per_μm_eV": 5.07, "onset_above_band_gap_eV": 0.27, "onset_of_direct_absorption_at_10_per_μm_eV": 5.53, "direct_absorption_at_589_nm_per_μm": 0, "efficiency_of_an_ideal_solar_cell_0.5_μm_thick_by_direct_absorption_percent": 0.0}, "ground_state": {"method": "r²SCAN", "program": "dft", "energy_above_hull_meV_per_atom": 13, "magnetic_order": "none"}, "notes_on_the_results": {"notes": ["Every transition is moved up by 0.98 eV, which makes the least direct gap 5.07 eV, as in HSE06. The band gap in HSE06 is 4.80 eV, and without phonons nothing is absorbed between the two.", "The transition across r²SCAN's least direct gap, at a point near k = (0.04, −0.01, 0.07), is allowed: its Kane energy 2|p|²/m is 2.8 eV, as a mean over polarisations (4.0 across c and 0.47 along c). That is summed over the 2 transitions within about 0.03 eV of the lowest. Another strong transition lies only 0.08 eV higher, and isn't counted.", "The polarisations' onsets lie close together: their spread, from where one reaches 1 per μm to where all do, is 0.03 eV.", "Up to 12 eV, the mean ε₂, smoothed, has peaks of 2.3 at 7.0 eV, 4.6 at 8.8 eV, 5.0 at 9.9 eV and 4.6 at 11.3 eV.", "The onsets share the error of HSE06's gap. In our tests on crystals other than halides to which it gave 4 to 6 eV, HSE06 missed 14 measured band gaps by 0.4 eV on average, nearly always too narrow, and 28 edges of absorption by as much, either way.", "The remaining notes are on the crystal's structure and ground state.", "The crystal lies 13 meV per atom above another structure of this formula, a measured one (COD 9015404) in space group Pnma."]}, "run_times": {"this_property": ["HSE06 single point with band energies (10 atoms, 50 k-points, bands at 2 k-points): 40 s on 16 vCPUs (Intel Xeon).", "r²SCAN single point with independent-particle optics, 2 runs (10 atoms, 5×5×5 k-mesh): 11 s (1 k-point for the optics, 28 empty bands) and 8.2 min (40 empty bands) on 4 vCPUs (Intel Xeon).", "Together these used 44 vCPU-minutes."]}}